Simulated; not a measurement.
{"material": "amorphous SiO₂/largely crystalline HfO₂ with an oxide layer of 75% Ba and 25% Ag", "family": "dipole layers between amorphous silica and largely crystalline hafnia", "design": {"dopant": "Ba", "codopant": "Ag", "share": 25}, "added_cations_1e14_per_cm2": {"Ag": 1.81, "Ba": 5.44}, "method": "Learned potentials made this structure. NEP89 quenched the two films, and PET-MAD relaxed them, and then, with every mass set to 25 u, melted the middle of the stack at 5000 K, held it at 3200 K for 4.5 ps, cooled it to 1400 K in 9 ps and then to 100 K, and relaxed it. r²SCAN at 500 eV (PAW, Γ point, dipole correction) then relaxed it for up to 12 steps, towards 0.12 eV/Å. Atoms tagged 0 stayed where the potentials put them, and those tagged 2 moved as one body. The undoped stacks' and crystalline oxides' values were calculated beforehand in the DFT code, with the same PAW files. A threshold shift is the vacuum step of a blank, which is the same stack with a layer of HfO₂, less this stack's.", "check_against_measurements": "This method missed its check: for six elements, differences between mean shifts were 0.32 V off, where 0.25 was allowed and predicting no change gives 0.44. That supports a large change's direction, and not its size. The other quantities are unchecked. No measured shift was compared for Ag. No measured shift was compared for Ba.", "limits": "There is no silicon channel, gate metal or fixed charge, and the layer was put at the interface by hand. The potentials have no explicit long-range electrostatics. PET-MAD's energies favour large dipoles more than r²SCAN's do, so it probably exaggerates differences between layers. The slab's free faces can set its gap. The melt's height is fixed by an assumed volume for each oxide, which the added thickness mostly repeats.", "note": "This is one small glass. Its step scatters from glass to glass by 0.6 to 1.2 V, depending on the layer, so only the mean of many is a prediction. A state's shares are as the DFT code divides it among the atoms, and another division would give other shares.", "zero_of_the_shifts": "The blank only adds HfO₂ to HfO₂, which should shift nothing, yet its vacuum step lies 0.26 ± 0.05 V from that of the stack with no layer, for an unknown cause. So the zero of these shifts is unsure by about that much, and those from the blank were mostly more negative than the measured ones.", "threshold_shift_of_all_cells_V": {"mean": -1.365, "standard_error": 0.095, "cells": 126, "mean_from_the_stack_with_no_layer": -1.102}, "r2SCAN": {"vacuum_step_hafnia_less_silica_eV": -1.586, "slab_gap_eV": 3.148, "highest_filled_state_shares": {"O": 0.61, "Si": 0.0, "Hf": 0.03, "Ag": 0.35, "Ba": 0.01}, "lowest_empty_state_shares": {"O": 0.47, "Si": 0.0, "Hf": 0.34, "Ag": 0.12, "Ba": 0.07}, "threshold_shift_V": 0.198, "largest_force_left_eV_per_angstrom": 0.087, "dopants": {"Ag": {"effective_coordination_number": 3.13, "oxygen_bond_angstrom": 2.253, "share_of_its_oxygens_on_Si": 0.57, "share_of_its_oxygens_on_Hf": 0.71}, "Ba": {"effective_coordination_number": 5.21, "oxygen_bond_angstrom": 2.677, "share_of_its_oxygens_on_Si": 0.26, "share_of_its_oxygens_on_Hf": 0.77}}, "Si_O_Si_bridges": 45, "oxygens_on_one_Si": 7, "O_O_bonds": 0}, "structure_from_the_learned_potentials": {"cell_angstrom": [10.5, 10.5, 29.0], "elements": "O O O Si O O Si Si O O O O O O Si O O Si Si O O O Si O O Si Si Si Si O O O Si Si O O O O O O O O O Si O Si O O O O O O Si Si Si O Si O Si O Si O O Si O Si Si O O O O O O O Hf O O O Hf O O O Hf O O O O Hf Hf Hf O Hf Hf Hf O Hf Hf O Hf O Hf Hf O O O Hf Hf O O O O O Hf O O O Hf O O O Hf Hf O Hf O Hf Hf O O O O O O O O O Hf O O O O O O O O O Ag Ba Ba Ba O O Ba Ba O Ba O O Ag", "tags": "001010111011001110000110000011110101011110001100110011000111111100001100212122211211121222112121112111212212211112122212222121111112221122221212111111111111111", "positions_angstrom": [[1.993, 1.491, 8.685], [4.124, 2.274, 7.288], [1.815, 8.888, 12.183], [9.264, 4.665, 5.764], [3.453, 0.375, 12.511], [5.684, 2.677, 5.257], [4.701, 9.962, 9.333], [4.286, 3.986, 10.882], [7.554, 1.126, 9.802], [8.797, 4.752, 7.319], [8.634, 9.272, 10.003], [1.104, 5.702, 9.382], [2.145, 7.383, 7.748], [10.11, 0.345, 8.441], [6.687, 5.544, 10.397], [9.862, 8.414, 12.362], [3.504, 3.504, 9.532], [0.971, 0.713, 7.678], [4.201, 2.12, 5.683], [4.209, 0.537, 5.32], [8.827, 8.846, 5.774], [4.062, 2.994, 12.284], [8.599, 0.071, 9.04], [0.707, 1.694, 6.395], [6.186, 9.282, 5.753], [2.077, 8.446, 6.516], [9.853, 7.606, 6.084], [4.667, 9.713, 6.141], [4.599, 1.548, 12.794], [6.01, 9.215, 9.83], [7.573, 5.317, 11.734], [6.771, 4.794, 8.943], [0.854, 7.152, 8.713], [9.676, 2.957, 10.966], [7.365, 2.613, 7.388], [5.133, 5.438, 10.902], [4.688, 10.034, 7.73], [3.539, 9.331, 10.296], [0.808, 6.32, 11.877], [0.684, 8.163, 9.974], [4.289, 8.364, 12.881], [10.065, 7.369, 7.71], [2.804, 2.816, 5.11], [7.881, 3.848, 8.305], [4.842, 1.013, 9.737], [6.158, 1.614, 10.447], [1.689, 9.894, 7.12], [1.978, 3.761, 7.386], [0.611, 3.74, 10.976], [7.221, 8.54, 12.04], [3.549, 8.567, 5.84], [7.71, 10.076, 7.777], [3.414, 9.276, 11.939], [1.4, 5.132, 10.88], [2.926, 2.761, 8.255], [8.186, 3.61, 5.091], [1.425, 3.113, 6.001], [7.209, 6.996, 9.89], [8.415, 8.437, 13.103], [8.452, 9.812, 13.957], [7.284, 8.484, 10.427], [5.841, 3.165, 10.577], [6.752, 3.929, 14.304], [0.662, 7.902, 11.568], [9.304, 6.249, 5.347], [7.235, 2.443, 5.765], [7.643, 9.903, 6.166], [7.726, 0.898, 5.475], [8.842, 3.424, 9.617], [2.895, 4.936, 11.42], [0.268, 4.088, 5.431], [0.856, 7.983, 5.532], [8.332, 4.839, 23.856], [4.941, 4.205, 19.382], [1.788, 3.086, 23.48], [8.136, 7.077, 13.964], [8.33, 1.339, 23.852], [0.316, 10.087, 22.095], [9.702, 8.336, 22.382], [7.099, 0.848, 19.27], [4.223, 8.479, 20.236], [0.314, 3.088, 22.093], [7.925, 6.967, 16.109], [1.75, 9.514, 18.703], [9.161, 3.386, 12.53], [3.039, 10.094, 21.897], [9.691, 8.277, 20.199], [1.788, 10.087, 23.483], [1.788, 6.585, 23.476], [7.039, 6.586, 23.484], [4.913, 1.557, 14.376], [0.528, 5.831, 16.317], [4.454, 8.339, 22.379], [0.814, 9.045, 16.968], [3.082, 8.339, 23.849], [8.731, 10.134, 19.69], [5.612, 2.403, 18.934], [6.785, 3.54, 17.574], [7.035, 3.086, 23.481], [2.714, 8.831, 16.326], [5.978, 2.686, 15.776], [8.24, 4.865, 13.535], [0.64, 1.338, 23.909], [7.59, 6.209, 18.09], [3.083, 4.836, 23.847], [9.702, 1.337, 22.381], [8.688, 10.321, 15.948], [5.891, 8.34, 23.909], [5.564, 3.086, 22.091], [0.19, 10.415, 15.567], [7.656, 1.475, 15.851], [9.912, 7.696, 16.273], [5.592, 9.815, 19.685], [3.041, 6.588, 21.893], [5.999, 6.505, 15.956], [5.567, 6.588, 22.094], [4.45, 1.336, 22.381], [0.641, 4.84, 23.906], [4.856, 1.763, 17.29], [8.29, 10.087, 21.898], [7.038, 10.087, 23.481], [9.7, 4.837, 22.382], [8.333, 8.337, 23.854], [5.54, 5.344, 17.599], [0.642, 8.334, 23.907], [3.322, 8.273, 18.234], [8.402, 6.809, 19.848], [4.646, 4.238, 16.144], [4.571, 1.143, 20.197], [9.8, 1.217, 20.253], [9.876, 1.384, 11.127], [8.289, 6.587, 21.898], [0.317, 6.586, 22.087], [5.89, 4.837, 23.906], [1.376, 7.083, 17.78], [0.762, 4.248, 17.586], [4.453, 4.837, 22.377], [5.888, 1.336, 23.907], [3.036, 3.082, 21.894], [3.081, 1.338, 23.857], [4.024, 6.432, 18.218], [8.286, 3.09, 21.897], [7.397, 8.877, 16.3], [5.569, 10.088, 22.088], [5.988, 1.062, 12.026], [1.845, 5.651, 15.007], [7.968, 1.501, 13.151], [1.928, 1.065, 19.937], [4.99, 9.474, 15.27], [1.814, 5.527, 19.727], [9.509, 10.089, 17.862], [9.147, 5.247, 15.483], [9.143, 3.17, 18.498], [0.686, 0.658, 13.086], [7.191, 8.6, 19.782], [4.053, 5.8, 13.797], [9.552, 5.184, 20.152], [4.91, 9.438, 17.908], [2.71, 3.865, 16.85]]}, "structure_after_r2SCAN": {"cell_angstrom": [10.5, 10.5, 29.0], "elements": "O O O Si O O Si Si O O O O O O Si O O Si Si O O O Si O O Si Si Si Si O O O Si Si O O O O O O O O O Si O Si O O O O O O Si Si Si O Si O Si O Si O O Si O Si Si O O O O O O O Hf O O O Hf O O O Hf O O O O Hf Hf Hf O Hf Hf Hf O Hf Hf O Hf O Hf Hf O O O Hf Hf O O O O O Hf O O O Hf O O O Hf Hf O Hf O Hf Hf O O O O O O O O O Hf O O O O O O O O O Ag Ba Ba Ba O O Ba Ba O Ba O O Ag", "tags": "001010111011001110000110000011110101011110001100110011000111111100001100212122211211121222112121112111212212211112122212222121111112221122221212111111111111111", "positions_angstrom": [[1.993, 1.491, 8.685], [4.124, 2.274, 7.288], [1.814, 8.894, 12.164], [9.264, 4.665, 5.764], [3.51, 0.315, 12.476], [5.684, 2.677, 5.257], [4.663, 9.996, 9.32], [4.29, 3.976, 10.864], [7.546, 1.152, 9.764], [8.797, 4.752, 7.319], [8.613, 9.269, 9.982], [1.098, 5.699, 9.374], [2.145, 7.383, 7.748], [10.11, 0.345, 8.441], [6.664, 5.58, 10.331], [9.858, 8.436, 12.338], [3.515, 3.524, 9.508], [0.971, 0.713, 7.678], [4.201, 2.12, 5.683], [4.209, 0.537, 5.32], [8.827, 8.846, 5.774], [4.033, 2.942, 12.233], [8.598, 0.082, 9.033], [0.707, 1.694, 6.395], [6.186, 9.282, 5.753], [2.077, 8.446, 6.516], [9.853, 7.606, 6.084], [4.667, 9.713, 6.141], [4.621, 1.521, 12.743], [5.985, 9.312, 9.858], [7.622, 5.398, 11.618], [6.742, 4.774, 8.91], [0.854, 7.152, 8.713], [9.685, 2.978, 10.923], [7.365, 2.613, 7.388], [5.136, 5.43, 10.896], [4.688, 10.034, 7.73], [3.486, 9.333, 10.231], [0.798, 6.326, 11.856], [0.682, 8.171, 9.963], [4.307, 8.283, 12.73], [10.065, 7.369, 7.71], [2.804, 2.816, 5.11], [7.881, 3.848, 8.305], [4.792, 1.048, 9.721], [6.141, 1.615, 10.406], [1.689, 9.894, 7.12], [1.978, 3.761, 7.386], [0.638, 3.724, 10.951], [7.188, 8.445, 11.95], [3.549, 8.567, 5.84], [7.71, 10.076, 7.777], [3.407, 9.236, 11.868], [1.403, 5.136, 10.87], [2.926, 2.761, 8.255], [8.186, 3.61, 5.091], [1.425, 3.113, 6.001], [7.08, 7.033, 9.733], [8.385, 8.428, 13.002], [8.285, 9.801, 13.844], [7.241, 8.487, 10.344], [5.842, 3.165, 10.577], [6.702, 3.971, 14.16], [0.657, 7.911, 11.557], [9.304, 6.249, 5.347], [7.235, 2.443, 5.765], [7.643, 9.903, 6.166], [7.726, 0.898, 5.475], [8.853, 3.444, 9.592], [2.896, 4.926, 11.409], [0.268, 4.088, 5.431], [0.856, 7.983, 5.532], [8.439, 4.904, 23.571], [4.986, 4.332, 19.279], [1.895, 3.152, 23.195], [8.128, 7.078, 13.872], [8.436, 1.405, 23.566], [0.423, 10.153, 21.809], [9.81, 8.402, 22.096], [7.175, 0.936, 19.037], [4.319, 8.552, 19.953], [0.421, 3.154, 21.807], [7.949, 7.023, 15.99], [1.812, 9.562, 18.431], [9.155, 3.417, 12.464], [3.146, 10.16, 21.611], [9.781, 8.361, 19.922], [1.895, 10.153, 23.197], [1.896, 6.651, 23.19], [7.146, 6.652, 23.198], [4.93, 1.539, 14.323], [0.538, 5.822, 16.125], [4.561, 8.404, 22.093], [0.862, 9.05, 16.709], [3.19, 8.404, 23.563], [8.804, 10.21, 19.428], [5.684, 2.529, 18.817], [6.806, 3.626, 17.419], [7.142, 3.152, 23.195], [2.766, 8.854, 16.067], [5.999, 2.727, 15.653], [8.222, 4.891, 13.445], [0.746, 1.403, 23.623], [7.592, 6.241, 17.914], [3.19, 4.902, 23.561], [9.809, 1.403, 22.095], [8.724, 10.395, 15.764], [5.998, 8.406, 23.623], [5.671, 3.151, 21.805], [0.203, 10.389, 15.267], [7.702, 1.56, 15.72], [9.934, 7.692, 16.095], [5.669, 9.886, 19.376], [3.148, 6.654, 21.607], [6.001, 6.611, 15.794], [5.674, 6.654, 21.808], [4.557, 1.402, 22.095], [0.748, 4.905, 23.621], [4.851, 1.897, 17.209], [8.397, 10.153, 21.612], [7.144, 10.153, 23.195], [9.807, 4.903, 22.096], [8.44, 8.403, 23.569], [5.558, 5.421, 17.42], [0.748, 8.4, 23.622], [3.377, 8.332, 17.978], [8.501, 6.886, 19.597], [4.676, 4.301, 15.987], [4.642, 1.19, 19.957], [9.897, 1.28, 19.978], [9.862, 1.398, 11.071], [8.396, 6.653, 21.613], [0.424, 6.652, 21.801], [5.997, 4.902, 23.62], [1.42, 7.104, 17.545], [0.804, 4.237, 17.389], [4.56, 4.902, 22.091], [5.995, 1.402, 23.622], [3.142, 3.148, 21.608], [3.188, 1.404, 23.571], [4.021, 6.468, 18.01], [8.393, 3.156, 21.611], [7.483, 8.934, 16.238], [5.676, 10.154, 21.802], [6.002, 1.043, 11.978], [1.815, 5.622, 14.794], [8.067, 1.438, 12.966], [2.018, 1.133, 19.615], [5.125, 9.393, 15.023], [1.944, 5.505, 19.472], [9.63, 10.179, 17.617], [9.135, 5.235, 15.361], [9.178, 3.224, 18.276], [0.867, 0.831, 12.948], [7.276, 8.682, 19.514], [4.106, 5.802, 13.713], [9.653, 5.26, 19.876], [4.958, 9.505, 17.621], [2.719, 3.787, 16.612]]}, "run_times": ["melt and quench of 2 cells with the learned potential PET-MAD, 64 runs (159 atoms): 2,078 to 5,082 s each on 4 vCPUs (AMD EPYC, Intel Xeon).", "r²SCAN relaxation, 126 runs (159 atoms): 127 to 819 s each on 16 vCPUs (AMD EPYC, Intel Xeon).", "HSE06 single point, 4 runs (159 atoms): 568 to 1,014 s each on 16 vCPUs (AMD EPYC, Intel Xeon)."]}